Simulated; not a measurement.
{"formula": "CoSc2SnO6", "space_group": "R3", "property": "orbital make-up of the electronic states", "method": {"name": "r²SCAN+U (U = 2.3 eV on Co), with Löwdin's projections of the states", "program": "our DFT code", "known_error": "In our tests on eleven compounds of Cr to Ni, VASP's U, which acts on other orbitals than our DFT code's, gave the d states 1 to 9 points more of the valence edge, in one made the lowest empty state another band's, and moved the d states' centre up by up to 0.4 eV and the anion's p down by up to 0.6 in the five where those were compared, while another choice of orbitals often changes a share by 10 to 60% of itself."}, "notes": ["Our DFT code projects the states on free atoms' orbitals, made orthogonal by Löwdin's method, and our own script averages over energy, so counts and shares are approximate.", "A shell's centre is the mean energy of the middle 80% of its filled states, over all its element's atoms, and its marks are the means around their 10% and 90% points. Its count includes its share of the bonds, so a formally empty shell has one too.", "What a shell has below the lowest energy that is counted, as in the 2s bands of N, O and F, is left out, so its count can be short.", "Energies are from the valence-band top, and states are counted down to −12 eV, or −17 for Sn 5s. A shell may have gaps between its marks, so its centre is a mean and needn't be a level. Weight in a distant band can pull a mark far out, and the centre too.", "The U lowers the filled states of the shell that it acts on and raises the empty ones, so these figures depend on its size.", "The shares of the highest filled and the lowest empty state are means over any states that are degenerate with them. Those within 0.3 eV can differ, since a flatter band nearby can outweigh that state.", "The rest of the states lies in shells that aren't named, such as most elements' outer s, or in no orbital, as between the atoms. At the lowest empty state it is so large that the named shells are a poor description. Most metals' empty p shells aren't projected on, so their neighbours' counts and shares take in part of that weight.", "The d shell of Sc is wide enough to take in part of the neighbours' states, so its weight in the filled states can be too high.", "These states are calculated without spin–orbit coupling, which would split Sn 5p.", "The remaining notes are on the crystal's structure and ground state.", "In our tests on oxides, the gap in r²SCAN with a U missed measured ones by 0.5 eV on average, and was about as often too wide as too narrow.", "r²SCAN+U can choose the wrong magnetic order, or give one to a crystal that really has none."], "caution": "The crystal's structure or ground state is in some doubt; see the notes after the results.", "structure": {"cell": {"a": 5.306, "c": 14.249}, "sites": [["Co", "3a", 0, 0, 0], ["Sc", "3a", 0, 0, 0.2145], ["Sc", "3a", 0, 0, 0.7143], ["Sn", "3a", 0, 0, 0.5064], ["O", "9b", 0.0072, 0.3091, 0.1094], ["O", "9b", 0.0387, 0.6692, 0.274]], "relaxed_in": "r²SCAN+U (U = 2.3 eV on Co)", "starting_structure": "a calculated one from the Alexandria database"}, "values": {"filled_shells": {"Co 3d": {"electrons_per_atom": 7.2, "centre_eV": -2.3, "lower_mark_eV": -4.7, "upper_mark_eV": -0.1}, "Sc 3d": {"electrons_per_atom": 1.2, "centre_eV": -3.1, "lower_mark_eV": -5.2, "upper_mark_eV": -1.4}, "Sn 5s": {"electrons_per_atom": 0.6, "centre_eV": -6.74, "lower_mark_eV": -7.0, "upper_mark_eV": -4.2}, "Sn 5p": {"electrons_per_atom": 0.9, "centre_eV": -4.23, "lower_mark_eV": -5.1, "upper_mark_eV": -2.3}, "O 2p": {"electrons_per_atom": 5.1, "centre_eV": -2.6, "lower_mark_eV": -4.9, "upper_mark_eV": -1.0}}, "shares_within_0.3_eV_of_the_valence_band_top_percent": {"Co 3d": 68, "O 2p": 29, "Sc 3d": 2, "the rest": 1}, "shares_within_0.3_eV_of_the_conduction_band_bottom_percent": {"Co 3d": 74, "Sc 3d": 11, "O 2p": 5, "Sn 5s": 4, "the rest": 6}, "shares_of_the_highest_filled_state_percent": {"Co 3d": 66, "O 2p": 31, "Sc 3d": 1, "the rest": 1}, "shares_of_the_lowest_empty_state_percent": {"Sn 5s": 22, "O 2p": 15, "Sc 3d": 6, "Co 3d": 3, "Sn 5p": 1, "the rest": 53}}, "ground_state": {"method": "r²SCAN+U", "program": "our DFT code", "energy_above_hull_meV_per_atom": 44, "magnetic_order": "antiferromagnetic"}, "notes_on_the_results": {"notes": ["The remaining notes are on the crystal's structure and ground state.", "The electrons with a U may settle in several states, and this is the lowest that a search found in this cell."]}, "run_times": {"this_property": ["Our DFT code, r²SCAN+U single point with density of states (20 atoms, 6×6×6 k-mesh, 12×12×12 k-mesh for the density of states, spin-polarised): 2.7 min on 16 vCPUs (AMD EPYC)."]}}